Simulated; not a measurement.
{"formula": "KPuH2Br8", "space_group": "P-1", "property": "magnetic ground state among collinear orders", "method": {"name": "r²SCAN+rVV10", "program": "dft", "known_error": "On compounds of Ce, Yb and the actinides in our tests, it told rightly whether a magnet has a net moment or is an antiferromagnet in 29 of 41, and gave moments to 30 of 43 that have no magnetic order."}, "notes": ["The moments are spins alone, and a site's is that within a sphere whose radius is about 0.4 of its atom's shortest bond.", "A label such as Br1 counts that element's sites, in the structure's order.", "The values with spin–orbit coupling rest on a further run, with no atom moved and the spins started along c. All the others leave it out. A small change in an actinide's spin doesn't show that the coupling matters little.", "A partly filled 5f shell has several states in r²SCAN, and a calculation can end in one that is up to 0.1 eV per atom above the lowest, with another gap and another ranking of the magnetic orders.", "The moments on plutonium are the spins alone, without the orbital moment, which opposes the spin and is usually as large or larger. The real moments on plutonium, and their order, may be quite different, or they may vanish.", "r²SCAN puts the filled 5f levels of plutonium too high and the empty ones too low, so the real gap may be much wider than r²SCAN's, as it was by 1.5 to 2 eV in our tests of three dioxides."], "caution": "Some of these results are doubtful; see the notes after them.", "values": {"magnetic_order": "antiferromagnetic", "kind_of_order_is_decided_in_this_method": true, "net_moment_μB_per_formula_unit": 0.0, "site_moments_μB": {"Pu": [3.5, -3.5], "Br1": [0.08, -0.08], "Br2": [0.09, -0.09], "Br3": [0.07, -0.07]}, "with_spin_orbit": {"sizes_of_spin_moments_μB": {"Pu": 3.24}}, "without_it_on_the_same_k_points": {"sizes_of_spin_moments_μB": {"Pu": 3.5}}, "list_of_orders": [{"order": "the ground state's order (spins opposed in all of the Pu–Pu pairs at 6.68 Å, all at 6.97 Å and all at 8.96 Å)", "energy_meV_per_magnetic_atom": -115}, {"order": "spins opposed in all of the Pu–Pu pairs at 6.68 Å, none at 6.97 Å and all at 8.96 Å", "energy_meV_per_magnetic_atom": -115}, {"order": "spins opposed in none of the Pu–Pu pairs at 6.68 Å, all at 6.97 Å and all at 8.96 Å", "energy_meV_per_magnetic_atom": -114}, {"order": "spins opposed in none of the Pu–Pu pairs at 6.68 Å, none at 6.97 Å and all at 8.96 Å", "energy_meV_per_magnetic_atom": -113}, {"order": "parallel spins", "energy_meV_per_magnetic_atom": 0}]}, "structure": {"cell": {"a": 6.686, "b": 6.967, "c": 9.131, "alpha": 114.07, "beta": 94.02, "gamma": 101.88}, "sites": [["K", "1a", 0, 0, 0], ["Pu", "1b", 0, 0, 0.5], ["H", "2i", 0.4614, 0.5324, 0.7982], ["Br", "2i", 0.0592, 0.7086, 0.2143], ["Br", "2i", 0.1525, 0.79, 0.6513], ["Br", "2i", 0.3807, 0.2506, 0.5405], ["Br", "2i", 0.5107, 0.7311, 0.9485]], "relaxed_in": "r²SCAN+rVV10", "starting_structure": "a calculated one from the Alexandria database"}, "ground_state": {"method": "r²SCAN+rVV10", "program": "dft", "energy_above_hull_meV_per_atom": 62}, "notes_on_the_results": {"notes": ["By their coarse meshes of k-points, the list's energies can be several meV off.", "The crystal's relaxation moved far from the starting structure.", "Spins are opposed in all of the Pu–Pu pairs at 6.69 Å and in all at 6.97 Å. The spins form alternating (1 −1 0) layers, 5.2 Å apart. With its spins parallel, the net moment is 3.00 μB per formula unit, which counts the spin outside the spheres too.", "This is the lowest state found from 12 collinear starts. The list's distances and energies, per Pu, are from rougher runs with fewer k-points, on the structure relaxed from parallel spins. With the two compared states relaxed and with the full k-points, this state lies 4.0 meV per Pu below parallel spins. The list leaves out further states, from −113 up.", "The list's differences are far larger than the final runs', so its states probably have other fillings of the orbitals, and those differences aren't couplings of the spins."]}}